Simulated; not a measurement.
{"formula": "LaAu2Zn2", "space_group": "I4/mmm", "property": "relaxed structure and formation energy", "method": {"name": "r²SCAN", "program": "our DFT code", "known_error": "On alloys and other crystals with few anions or none in our tests, it missed measured formation enthalpies by 0.05 eV per atom and volumes by 1.5% on average. Its competing phases and elements may have used any of our builds. Put on one zero, their energies agreed within 0.13 meV per atom in nine of ten, but about one magnetic run in fifty ended in another state."}, "notes": ["A learned potential took the relaxation's first steps, and DFT finished it. No distortion of lower symmetry was looked for, except any that an order of spins or orbitals brings, so the crystal may be unstable against one.", "The values with spin–orbit coupling rest on a further run, with no atom moved. All the others leave it out. In our tests on six compounds, our DFT code and VASP differed by 0.01 eV per atom on average in the coupling's effect on the formation energy.", "The hull is built from a list of measured and predicted phases of these elements, in the same method. Most of those were relaxed by a learned potential and then loosely by DFT, which in a few left the potential's cell as it was.", "In our tests the cohesive energies of 22 transition metals missed by 0.4 eV per atom on average, and a compound carries its elements' errors in proportion.", "The states at the Fermi level are averaged over about 0.1 eV.", "The formation energy is relative to double hcp La, fcc Au and hcp Zn.", "Our list of phases has no other structure of this formula, so none was compared."], "structure": {"cell": {"a": 4.158, "c": 12.065}, "sites": [["La", "2a", 0, 0, 0], ["Au", "4e", 0, 0, 0.3833], ["Zn", "4d", 0, 0.5, 0.25]], "relaxed_in": "r²SCAN", "before_relaxation": {"source": "a calculated one from the Open Quantum Materials Database", "space_group": "I4/mmm", "cell": {"a": 4.183, "c": 12.181}, "sites": [["La", "2a", 0, 0, 0], ["Au", "4e", 0, 0, 0.3846], ["Zn", "4d", 0, 0.5, 0.25]]}}, "values": {"formation_energy_eV_per_atom": -0.621, "energy_above_hull_meV_per_atom": 1, "cohesive_energy_eV_per_atom": 3.36, "band_gap_eV": 0.0, "states_at_fermi_level_per_eV_per_atom": 0.57, "unenhanced_sommerfeld_coefficient_mJ_per_K2_per_mol_of_atoms": 1.34, "density_g_per_cm3": 10.56, "volume_Å3_per_atom": 20.86, "magnetic_order": "none", "formation_energy_with_spin_orbit_eV_per_atom": -0.642, "band_gap_with_spin_orbit_eV": 0.0, "states_at_fermi_level_with_spin_orbit_per_eV_per_atom": 0.57, "dimensions_of_bonding": 3, "is_polar": false, "nearest_neighbours_Å": {"Au–Zn": 2.63, "La–Au": 3.26}, "neighbours": {"La": "8 Au at 3.26 Å and 8 Zn at 3.66 Å", "Au": "4 Zn at 2.63 Å, 1 Au at 2.82 Å and 4 La at 3.26 Å", "Zn": "4 Au at 2.63 Å, 4 Zn at 2.94 Å and 4 La at 3.66 Å"}, "lowest_mixture_of_other_formulas": [{"formula": "La3Au5Zn6", "space_group": "Immm", "share_of_atoms": 0.688, "formation_energy_eV_per_atom": -0.622, "structure_is_by_analogy": true}, {"formula": "La2Au6Zn3", "space_group": "R-3c", "share_of_atoms": 0.27, "formation_energy_eV_per_atom": -0.661, "structure_is_by_analogy": true}, {"formula": "LaAu2Zn9", "space_group": "I4_1/amd", "share_of_atoms": 0.042, "formation_energy_eV_per_atom": -0.356, "structure_is_from": "Alexandria"}], "energy_above_that_mixture_meV_per_atom": 1}, "notes_on_the_results": {"notes": ["The relaxed crystal is itself among the listed phases, one from OQMD.", "No lower state came from starting with parallel or opposed spins."]}, "run_times": {"relaxation_and_ground_state": ["The learned potential PET-MAD, first guess at the structure, which DFT may not use (5 atoms): 11 s on 4 vCPUs (Intel Xeon).", "Our DFT code, r²SCAN single point, 8 runs: from 5 s (5 atoms, 288 k-points, light settings) to 11 s (10 atoms, 144 k-points, spin-polarised, light settings) on 4 vCPUs (AMD EPYC), summing to 63 s.", "Our DFT code, r²SCAN single point (10 atoms, 144 k-points, spin-polarised, light settings): 6 s on 16 vCPUs (AMD EPYC).", "Our DFT code, r²SCAN relaxation, 2 runs (5 atoms, 6 steps): 9 s (400 k-points) and 16 s (864 k-points) on 4 vCPUs (AMD EPYC).", "Our DFT code, r²SCAN single point with band energies (5 atoms, 400 k-points, bands at 184 k-points): 10 s on 4 vCPUs (AMD EPYC).", "Our DFT code, r²SCAN single point with density of states (5 atoms, 243 k-points, 1,944-point k-mesh for the density of states): 10 s on 4 vCPUs (AMD EPYC).", "Our DFT code, r²SCAN+SOC single point with density of states (5 atoms, 243 k-points, 1,944-point k-mesh for the density of states): 11 s on 16 vCPUs (AMD EPYC).", "Together these used 12 vCPU-minutes."]}}